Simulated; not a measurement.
{"formula": "C11H18O4", "space_group": "P2_1", "property": "refractive index and optical absorption", "method": {"name": "r²SCAN+rVV10 by independent particles, moved to HSE06's gap, without excitons, local fields, phonons or spin–orbit coupling", "program": "dft", "known_error": "In our tests on three crystals of molecules or rare-gas atoms the refractive index was 6 to 9% too high, partly because their relaxed cells are denser than the measured ones."}, "notes": ["The onsets rest on HSE06's gap, which is too narrow in such crystals, and leave out excitons, which lower a real edge and so take back much of that error, or reverse it. In our two tests, that gap lay 0.3 and 0.4 eV above the measured edge of absorption.", "The remaining notes are on the crystal's structure and ground state.", "In a crystal of molecules, the gap in r²SCAN+rVV10 was typically 35 to 45% narrower than by G₀W₀ in our tests."], "caution": "The crystal's structure or ground state is in some doubt; see the notes after the results.", "structure": {"cell": {"a": 6.287, "b": 9.233, "c": 9.171, "beta": 90.21}, "sites": [["C", "2a", 0.0373, 0, 0.3904], ["C", "2a", 0.047, 0.1122, 0.1413], ["C", "2a", 0.0846, 0.9761, 0.2324], ["C", "2a", 0.0746, 0.408, 0.5292], ["C", "2a", 0.0809, 0.0816, 0.979], ["C", "2a", 0.3136, 0.9183, 0.2064], ["C", "2a", 0.2985, 0.0145, 0.9482], ["C", "2a", 0.3371, 0.7869, 0.3019], ["C", "2a", 0.3437, 0.8833, 0.0449], ["C", "2a", 0.3203, 0.9772, 0.7874], ["C", "2a", 0.4532, 0.6994, 0.5295], ["H", "2a", 0.0248, 0.3931, 0.8092], ["H", "2a", 0.1009, 0.0984, 0.4388], ["H", "2a", 0.0722, 0.1851, 0.9204], ["H", "2a", 0.1202, 0.6445, 0.8439], ["H", "2a", 0.1081, 0.428, 0.4151], ["H", "2a", 0.1675, 0.5508, 0.143], ["H", "2a", 0.1402, 0.3137, 0.1443], ["H", "2a", 0.1389, 0.3097, 0.5769], ["H", "2a", 0.2095, 0.8914, 0.7564], ["H", "2a", 0.2376, 0.794, 0.0151], ["H", "2a", 0.2844, 0.0713, 0.719], ["H", "2a", 0.2951, 0.6897, 0.5767], ["H", "2a", 0.4283, 1.0001, 0.2421], ["H", "2a", 0.4154, 0.0983, 0.9765], ["H", "2a", 0.4309, 0.2328, 0.389], ["H", "2a", 0.4812, 0.941, 0.7621], ["H", "2a", 0.5064, 0.8461, 0.0249], ["H", "2a", 0.5034, 0.0963, 0.5196], ["O", "2a", 0.0905, 0.4919, 0.0718], ["O", "2a", 0.1859, 0.2231, 0.1901], ["O", "2a", 0.2525, 0.6703, 0.2784], ["O", "2a", 0.4506, 0.8132, 0.4213]], "relaxed_in": "r²SCAN+rVV10", "starting_structure": "a measured one from the Crystallography Open Database"}, "values": {"refractive_index_at_long_wavelengths": 1.59, "electronic_permittivity": 2.54, "refractive_index_at_589_nm": 1.61, "refractive_index_at_589_nm_by_polarisation": {"at 5° from a": 1.59, "nearly perpendicular to the ab plane": 1.62, "along b": 1.63}, "birefringence_at_long_wavelengths": 0.038, "birefringence_at_589_nm": 0.039, "abbe_number": 59, "onset_of_direct_absorption_at_1_per_μm_eV": 6.25, "onset_above_band_gap_eV": 0.08, "onset_of_direct_absorption_at_10_per_μm_eV": 6.55, "direct_absorption_at_589_nm_per_μm": 0, "efficiency_of_an_ideal_solar_cell_0.5_μm_thick_by_direct_absorption_percent": 0.0}, "ground_state": {"method": "r²SCAN+rVV10", "program": "dft", "energy_above_hull_meV_per_atom": 156, "magnetic_order": "none"}, "notes_on_the_results": {"notes": ["Every transition is moved up by 1.26 eV, which makes the least direct gap 6.20 eV, as in HSE06. The band gap in HSE06 is 6.16 eV, and without phonons nothing is absorbed between the two.", "The transition across r²SCAN+rVV10's least direct gap, at Γ, is weak: its Kane energy 2|p|²/m is 0.02 eV, as a mean over polarisations. The first transition at that point whose mean Kane energy is 1 eV or more lies 0.67 eV higher.", "Some polarisation reaches 1 per μm at 6.23 eV, and at 6.53 eV all of them do, a spread of 0.30 eV. The first polarisation lies at 12° from c and the last at 43° from c, 31° apart.", "Up to 13 eV, the mean ε₂, smoothed by 0.1 eV, has peaks of 2.0 at 7.0 eV, 1.4 at 7.9 eV and 1.8 at 10.1 eV.", "The remaining notes are on the crystal's structure and ground state.", "Its volume ends 11% smaller and its cell's a ends 8% shorter than in the measured structure from which it began. The calculation leaves out thermal and zero-point expansion."]}, "run_times": {"this_property": ["HSE06 single point with band energies (66 atoms, 12 k-points, bands at 7 k-points): 43 s on 16 vCPUs (Intel Xeon).", "r²SCAN+rVV10 single point with independent-particle optics (66 atoms, 45 k-points, 228 bands, k·p interpolation between the k-points): 52 s on 16 vCPUs (Intel Xeon).", "r²SCAN+rVV10 single point with independent-particle optics (66 atoms, 45 k-points, 1 k-point for the optics, 100 empty bands): 40 s on 16 vCPUs (AMD EPYC).", "Together these used 36 vCPU-minutes."]}}